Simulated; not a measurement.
{"formula": "C16H12O2S2", "space_group": "P2_1/c", "property": "spin–orbit splittings at the band edges", "method": {"name": "r²SCAN with spin–orbit coupling", "program": "dft", "known_error": "In our tests on 11 semiconductors with no atom heavier than tellurium, r²SCAN's split-off energies were typically 5% under the measured ones (in Carrier and Wei, arXiv:cond-mat/0403409), while its gaps are usually too narrow, and its spin splittings have had only one test against measurement (Sakano et al., arXiv:1205.3005)."}, "notes": ["The bands, and so the gap, were made self-consistent with spin–orbit coupling, with no atom moved.", "The crystal has an inversion, which with time reversal keeps every level twofold, so no band's spins are split.", "The remaining notes are on the crystal's structure and ground state.", "In a crystal of molecules, the gap in r²SCAN+rVV10 was typically 35 to 45% narrower than by G₀W₀ in our tests."], "values": {"r²SCAN_gap_without_the_coupling_eV": 2.77, "r²SCAN_gap_with_the_coupling_eV": 2.77, "valence_top_at": "Γ", "conduction_bottom_at": "Γ", "valence_spin_splitting_meV": 0, "valence_spin_splitting_coefficient_α_eV_Å": 0, "conduction_spin_splitting_meV": 0, "conduction_spin_splitting_coefficient_α_eV_Å": 0}, "structure": {"cell": {"a": 8.141, "b": 10.482, "c": 7.612, "beta": 97.16}, "sites": [["C", "4e", 0.0086, 0.0655, 0.4962], ["C", "4e", 0.1264, 0.6355, 0.9497], ["C", "4e", 0.1507, 0.7323, 0.4392], ["C", "4e", 0.224, 0.0286, 0.9217], ["C", "4e", 0.2485, 0.5504, 0.9027], ["C", "4e", 0.2961, 0.6885, 0.3829], ["C", "4e", 0.3937, 0.5956, 0.8454], ["C", "4e", 0.4163, 0.7258, 0.8362], ["H", "4e", 0.0576, 0.6675, 0.4766], ["H", "4e", 0.1044, 0.0238, 0.8384], ["H", "4e", 0.2065, 0.0156, 0.0607], ["H", "4e", 0.2813, 0.1208, 0.9046], ["H", "4e", 0.4867, 0.5307, 0.8074], ["H", "4e", 0.4723, 0.2353, 0.2078], ["O", "4e", 0.3357, 0.5636, 0.3686], ["S", "4e", 0.194, 0.1097, 0.4251]], "relaxed_in": "r²SCAN+rVV10", "starting_structure": "a measured one from the Crystallography Open Database"}, "ground_state": {"method": "r²SCAN+rVV10", "program": "dft", "energy_above_hull_meV_per_atom": 199, "magnetic_order": "none"}, "notes_on_the_results": {"notes": ["Without the coupling, neither edge is a threefold level that lies clear of the other bands, so no split-off energy is given.", "The remaining notes are on the crystal's structure and ground state.", "Its volume ends 5% smaller than in the measured structure from which it began. The calculation leaves out thermal and zero-point expansion."]}, "run_times": {"this_property": ["r²SCAN single point, 2 runs (64 atoms): 6 s (16 k-points) and 23 s (60 k-points) on 16 vCPUs.", "r²SCAN single point with band energies, 2 runs (64 atoms, 16 k-points): 9 s (bands at 11 k-points) and 18 s (bands at 68 k-points) on 16 vCPUs.", "r²SCAN+SOC single point with band energies (64 atoms, 16 k-points, with a search for the band edges over many further k-points): 43 s on 16 vCPUs (Intel Xeon).", "Together these used 26 vCPU-minutes."]}}